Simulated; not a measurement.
{"formula": "Mg5Pt", "space_group": "Cmcm", "property": "orbital make-up of the electronic states", "method": {"name": "r²SCAN, with Löwdin's projections of the states", "program": "our DFT code", "known_error": "In our tests on 61 crystals, our DFT code and VASP agreed within 0.05 eV on a centre and 1 point on a share nine times in ten, but another choice of orbitals often changes a share by 10 to 60% of itself, and typically moves a centre by 0.1 eV, or by 0.3 for an early metal's d and 0.7 for a metal's p."}, "notes": ["Our DFT code projects the states on free atoms' orbitals, made orthogonal by Löwdin's method, and our own script averages over energy, so counts and shares are approximate.", "A shell's centre is the mean energy of the middle 80% of its filled states, over all its element's atoms, and its marks are the means around their 10% and 90% points. Its count includes its share of the bonds, so a formally empty shell has one too.", "Energies are from the Fermi level, and states are counted down to −12 eV. A shell may have gaps between its marks, so its centre is a mean and needn't be a level. Weight in a distant band can pull a mark far out, and the centre too.", "Densities of states are of both spins, and are converged to about 5%, except beside narrow peaks and in dips. Those at the Fermi level are averaged over about 0.1 eV, so beside a steep edge they take in its tail.", "These states are calculated without spin–orbit coupling, which would split Pt 5d."], "caution": "Some of these results are doubtful; see the notes after them.", "structure": {"cell": {"a": 3.658, "b": 16.846, "c": 8.206}, "sites": [["Mg", "4a", 0, 0, 0], ["Mg", "4c", 0, 0.3738, 0.25], ["Mg", "4c", 0, 0.5806, 0.25], ["Mg", "8f", 0, 0.1864, 0.0538], ["Pt", "4c", 0, 0.7525, 0.25]], "relaxed_in": "r²SCAN", "starting_structure": "a calculated one from the Alexandria database"}, "values": {"filled_shells": {"Pt 5d": {"electrons_per_atom": 9.6, "centre_eV": -3.46, "lower_mark_eV": -4.3, "upper_mark_eV": -2.4}}, "states_at_the_fermi_level_per_eV_per_atom": 0.38, "mean_states_per_eV_per_atom_in_ranges_from_the_fermi_level": {"−1.5 to 0 eV": 0.36, "−0.3 to 0 eV": 0.35, "0 to 0.3 eV": 0.37, "0 to 1.5 eV": 0.36}, "shares_at_the_fermi_level_percent": {"Pt 5d": 5, "the rest": 95}, "states_at_the_fermi_level_per_eV_per_atom_of_its_element": {"Pt 5d": 0.12}}, "ground_state": {"method": "r²SCAN", "program": "our DFT code", "energy_above_hull_meV_per_atom": 79, "magnetic_order": "none"}, "notes_on_the_results": {"notes": ["Within 1.5 eV of the Fermi level the density of states, per eV and atom and averaged over about 0.1 eV, is highest (0.40) at −0.50 eV. Within 1.5 eV of the Fermi level it is lowest (0.32) at +0.55 eV.", "The rest of the states lies in shells that aren't named, such as most elements' outer s, or in no orbital, as between the atoms. At the Fermi level it is so large that the named shells are a poor description. Most metals' empty p shells aren't projected on, so their neighbours' counts and shares take in part of that weight."]}, "run_times": {"this_property": ["Our DFT code, r²SCAN single point with density of states (12 atoms, 500 k-points, 2,592-point k-mesh for the density of states): 61 s on 16 vCPUs (Intel Xeon)."]}}